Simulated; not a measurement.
{"material": "A free film of polar orthorhombic (Pca2₁) ZrO2 with (101) faces, 8 layers of cations thick, at its crystal's own lattice, with 3 × (H2O taken up) on each face of the cell, with 1 × (H⁺ taken off on the polarisation's positive face and H⁺ added on its negative one) in the cell", "series": ["A free film of a compound in the phase polar orthorhombic (Pca2₁) with (101) faces, 8 layers of cations thick, at its crystal's own lattice, with 3 × (H2O taken up) on each face of the cell, with 1 × (H⁺ taken off on the polarisation's positive face and H⁺ added on its negative one) in the cell. What changes is the compound.", "A free film of polar orthorhombic (Pca2₁) ZrO2 with (101) faces, at its crystal's own lattice, with 3 × (H2O taken up) on each face of the cell, with 1 × (H⁺ taken off on the polarisation's positive face and H⁺ added on its negative one) in the cell. What changes is the thickness.", "A free film of polar orthorhombic (Pca2₁) ZrO2 with (101) faces, 8 layers of cations thick, at its crystal's own lattice, with n × (H2O taken up) on each face of the cell, with 1 × (H⁺ taken off on the polarisation's positive face and H⁺ added on its negative one) in the cell. What changes is the number n.", "A free film of polar orthorhombic (Pca2₁) ZrO2 with (101) faces, 8 layers of cations thick, at its crystal's own lattice, with 3 × (H2O taken up) on each face of the cell. What changes is what cancels the polarisation's bound charge."], "method": "Plane-wave PAW DFT in VASP 6.6.1, with static nuclei and a 600 eV cutoff, on a neutral periodic film of Zr16O38H12 with 14 Å of vacuum and a dipole correction. It was cut from the crystal's r²SCAN+rVV10 structure (indexed on a cell of 5.273, 5.062 and 5.085 Å at 90.0°, 90.0° and 90.0°), with a face of 5.062 × 7.325 Å at 90.0°. Energies are on a 2×1 k-mesh that is shifted off Γ. Levels are on a 2×2 one with Γ, which can miss a band's edge, and so are HSE06's energies, as differences from r²SCAN+rVV10's. One-shot HSE06 is HSE06's energy and levels on r²SCAN+rVV10's orbitals, without self-consistency. There is no vibrational energy, substrate or electrode. The learned potential PET-MAD, with an electrostatic term of ours, relaxed 2002 arrangements of a face on 2 cuts of the crystal, with the inside held, and then 64 whole films. It also relaxed 5 starts made from the forms that like films take at another thickness or strain, in a smaller cell or in a like compound. With steps from PET-MAD, r²SCAN+rVV10 relaxed 5 structures, and this is the lowest that keeps the phase. The others ended +0.03, +0.03, +0.04 and +0.10 eV from it. No larger cell was searched, and no other phase unless this film or a like one fell into it. Every atom was free, with no symmetry. The other functionals' values are single points on that structure and on its crystal's. By our own marks, a film keeps its phase if at most a twentieth of its middle layers' bonds break, as few are new, and as vectors they lie within 0.35 Å of the crystal's on average. A bond that moves by over 1.2 Å counts as broken.", "known_errors": ["We have no measured energy for this sort of ending.", "The crystals' ionisation energies in HSE06, one-shot or self-consistent, against 9 from photoemission on oxides and GaN: 7% off on average (our mark is 10%), and 3 are too large in size; the changes between them are 71% off (mark 50%), and 24 of 27 go the right way. This missed our marks.", "A search with twice the effort, from another seed, found a lower form, by over 0.02 J/m², in 3 of 34 films with an ending or moved ions that keep their phase. The largest gain was 0.09 J/m², or 8% of their mean surface energy.", "The records give the forms so found, but a film with no such start may have missed as much.", "With hydrogen on the faces, the levels depend on which of several nearly tied arrangements is lowest. In 33 of our first 94 watered films with several forms, those within 0.1 eV of each other differed by over 0.5 eV in the vacuum's step, and by up to 1.9 eV, or 30% of an ionisation energy.", "In PBEsol, Quantum ESPRESSO's energies for each area differ from VASP's by 1.1% on average, in 82 of our bare films.", "On average over the 319 of our bare ZrO2 films that had both, one-shot HSE06 differs from self-consistent HSE06 by 0.2% in the energy for each area, +0.05 eV (+0.6%) in the ionisation energy and +0.12 eV (+2.4%) in the gap."], "doubts": ["Some of these results are doubtful; see the notes after them."], "thickness_at_the_crystal's_density_nm": 1.46, "r²SCAN+rVV10_phase": "Of the 81 bonds that its middle has as cut, it has broken 0, and it has made 0 new. As vectors they lie 0.07 Å from the crystal's. The coordination there is 6.8. So it keeps its phase.", "energies": {"about": "The film's energy over that of its crystal and the gases, for the area of its two faces, so it's their mean. The cell takes up 6 H2O, as free molecules at 0 K.", "surface_energy_J_per_m2": {"r²SCAN+rVV10": -0.106, "r²SCAN": -0.152, "PBEsol": -0.187, "LDA": -0.439, "one-shot HSE06": -0.031}, "the_compound's_usual_phase": "monoclinic (P2₁/c)", "the_film's_energy_over_that_phase's_crystal_and_the_gases_meV_per_cation": {"r²SCAN+rVV10": 4.2, "r²SCAN": 6.1, "PBEsol": -1.9, "LDA": -86.9, "one-shot HSE06": 53.3}, "its_own_crystal's_part_of_that_meV_per_cation": {"r²SCAN+rVV10": 34.8, "r²SCAN": 50.0, "PBEsol": 52.3, "LDA": 40.1, "one-shot HSE06": 62.4}, "coverage": "8.09 × (H2O taken up) per nm²", "energy_of_the_change_from_the_bare_film_eV": {"for": "the whole cell", "r²SCAN+rVV10": -10.409, "r²SCAN": -9.502, "PBEsol": -9.124, "LDA": -11.395, "one-shot HSE06": -8.384, "methods_agree_on_the_sign": "yes"}}, "r²SCAN+rVV10_stress": {"about": "The film's stress beyond its crystal's, as the mean of its two faces. It's positive where a face would shrink, and x is along the cell's first axis.", "surface_stress_N_per_m": {"xx": 0.79, "yy": 1.07, "xy": -0.7}}, "r²SCAN+rVV10_polarisation": {"the_crystal's_bound_charge_by_formal_charges": "0.91 e on each face of the cell (39 μC/cm²), positive on the bottom", "opposite_charge_of_the_moved_ions_e": 1, "cations'_mean_shift_against_the_anions_along_x_y_and_the_normal_A": {"in_the_crystal": [0.0, -0.201, -0.208], "in_the_film's_middle": [0.002, -0.214, -0.223]}, "about_that_shift": "The film's is the crystal's, plus the mean change in each middle cation's offset from the centre of the 8 anions that are its nearest in the unstrained crystal.", "that_shift_in_the_middle_along_the_crystal's_as_percent_of_it": 107}, "levels_eV": {"the_top's_vacuum_over_the_bottom's": {"r²SCAN+rVV10": 0.25, "r²SCAN": 0.25, "PBEsol": 0.27, "LDA": 0.3}, "about_the_edges": "Against the vacuum beside each face. The film's own edges are its last filled and first empty levels, wherever in the film they lie. The crystal's edges are those of the bulk, placed by the mean potential at the middle layers' cations, so they leave out surface states and confinement.", "the_film's_own_edges": {"r²SCAN+rVV10": {"top": {"ionisation_energy": 5.78, "electron_affinity": 1.33}, "bottom": {"ionisation_energy": 5.53, "electron_affinity": 1.08}, "gap": 4.45}, "one-shot HSE06": {"top": {"ionisation_energy": 6.53, "electron_affinity": 1.14}, "bottom": {"ionisation_energy": 6.28, "electron_affinity": 0.89}, "gap": 5.39}}, "the_crystal's_edges": {"r²SCAN+rVV10": {"top": {"ionisation_energy": 5.72, "electron_affinity": 1.34}, "bottom": {"ionisation_energy": 5.47, "electron_affinity": 1.09}, "gap": 4.38}, "one-shot HSE06": {"top": {"ionisation_energy": 6.46, "electron_affinity": 0.86}, "bottom": {"ionisation_energy": 6.21, "electron_affinity": 0.61}, "gap": 5.6}}, "change_in_the_crystal's_ionisation_energy_from_the_bare_film_as_the_faces'_mean": {"r²SCAN+rVV10": -1.2, "one-shot HSE06": -1.19, "methods_agree_on_the_sign": "yes"}}, "r²SCAN+rVV10_structure": {"about": "Coordinations are Hoppe's effective ones, with their weighted bond lengths. An anion's charge is Bader's, with its hydrogens'. A face's anions are those down to 1.2 Å under its outer layer of cations.", "space_group_within_0.05_A": "P1", "its_cut_leaves_two_like_faces": false, "the_crystal": {"coordination": 6.8, "bond_A": 2.148, "bader_charge_e": 2.68, "anions": ["4 O on 3 cations at 2.12 Å, -1.33 e", "4 O on 4 cations at 2.19 Å, -1.35 e"]}, "layers_of_cations_from_the_top": {"coordination": [6.5, 6.9, 6.8, 6.8, 6.8, 6.8, 7.0, 6.0], "bond_A": [2.148, 2.153, 2.149, 2.149, 2.15, 2.149, 2.177, 2.113], "bader_charge_e": [2.68, 2.69, 2.68, 2.68, 2.68, 2.68, 2.68, 2.68]}, "spacings_between_them_A": [1.8, 1.84, 1.821, 1.838, 1.791, 1.913, 1.654], "their_changes_from_the_crystal's_percent": [-1.7, 0.5, -0.5, 0.5, -2.1, 4.5, -9.6], "each_face's_anions_and_any_foreign_ones_inside": {"top": ["3 O on 3 cations at 2.13 Å, -1.32 e", "1 OH on 1 cation at 2.22 Å, -0.70 e", "2 OH on 2 cations at 2.22 Å, -0.71 e", "2 OH2 on 1 cation at 2.37 Å, -0.00 e"], "bottom": ["1 O on 2 cations at 2.01 Å, -1.28 e", "2 O on 3 cations at 2.12 Å, -1.33 e", "1 OH on 1 cation at 2.11 Å, -0.71 e", "1 OH on 2 cations at 2.29 Å, -0.71 e", "1 OH on 3 cations at 2.31 Å, -0.70 e", "1 OH2 on 1 cation at 2.29 Å, -0.01 e"]}, "cell_A": [[5.062, 0.0, 0.0], [0.0, 7.325, 0.0], [0.0, 0.0, 32.0]], "fractional_positions": {"H": "0.8760 0.2959 0.7820; 0.8262 0.7656 0.7762; 0.3877 0.0937 0.7661; 0.7765 0.5558 0.7656; 0.2552 0.2821 0.7604; 0.1089 0.9745 0.7258; 0.1034 0.5403 0.7246; 0.6624 0.8070 0.2765; 0.8238 0.2289 0.2714; 0.2408 0.8371 0.2338; 0.0799 0.0228 0.2268; 0.1106 0.5757 0.2180", "O": "0.6969 0.6812 0.7651; 0.4316 0.2216 0.7644; 0.9385 0.3535 0.7568; 0.9196 0.9747 0.7307; 0.0831 0.6155 0.6999; 0.4716 0.9935 0.6981; 0.5662 0.4852 0.6981; 0.0607 0.2336 0.6710; 0.9240 0.8524 0.6441; 0.4464 0.7379 0.6430; 0.5284 0.2479 0.6409; 0.9300 0.4923 0.6130; 0.5429 0.9918 0.5877; 0.0715 0.1134 0.5859; 0.4635 0.5073 0.5843; 0.0752 0.7516 0.5560; 0.4614 0.2496 0.5308; 0.9278 0.3755 0.5288; 0.5416 0.7655 0.5270; 0.9297 0.0095 0.4985; 0.5417 0.5079 0.4735; 0.0763 0.6374 0.4720; 0.4638 0.0244 0.4702; 0.0848 0.2714 0.4445; 0.4588 0.7683 0.4164; 0.9235 0.8974 0.4137; 0.5482 0.2810 0.4118; 0.9184 0.5344 0.3875; 0.0747 0.1766 0.3615; 0.5263 0.0258 0.3577; 0.4442 0.5418 0.3570; 0.0645 0.8111 0.3274; 0.8700 0.4858 0.3057; 0.3973 0.3011 0.2982; 0.5250 0.7974 0.2972; 0.8550 0.1248 0.2892; 0.2448 0.9776 0.2377; 0.2338 0.6330 0.2367", "Zr": "0.7221 0.2259 0.7039; 0.7101 0.7546 0.6948; 0.2725 0.4738 0.6470; 0.2676 0.0071 0.6392; 0.7341 0.7321 0.5891; 0.7339 0.2657 0.5823; 0.2696 0.9905 0.5322; 0.2685 0.5229 0.5252; 0.7343 0.2502 0.4749; 0.7348 0.7823 0.4677; 0.2676 0.5053 0.4188; 0.2685 0.0433 0.4119; 0.7307 0.7590 0.3617; 0.7224 0.3016 0.3494; 0.2508 0.0460 0.3074; 0.2364 0.5592 0.3003"}}, "notes_on_the_results": {"doubts": ["The bare film that its change counts from is only metastable, 0.24 J/m² over one that has left the phase, in r²SCAN+rVV10."]}, "run_times": ["a crystal's r²SCAN+rVV10 relaxation in VASP, with steps from PET-MAD, 2 runs (12 atoms): 274 to 1,361 s each on 16 vCPUs (AMD EPYC).", "a search of the faces with the learned potential PET-MAD, 6 runs (48 to 66 atoms): 233 to 1,311 s each on 16 vCPUs (AMD EPYC, Intel Xeon).", "a film's r²SCAN+rVV10 relaxation in VASP, with steps from PET-MAD, 14 runs (48 to 66 atoms): 327 to 2,246 s each on 16 vCPUs (AMD EPYC, Intel Xeon).", "relaxations with the learned potential PET-MAD, 7 runs (48 to 66 atoms): 28 to 98 s each on 8 vCPUs (AMD EPYC, Intel Xeon).", "a film's single points in VASP, in r²SCAN+rVV10, r²SCAN, PBEsol and the LDA, with Bader's charges by critic2, 2 runs (48 to 66 atoms): 730 to 916 s each on 16 vCPUs (AMD EPYC).", "a film's one-shot HSE06 single point in VASP, after one in r²SCAN+rVV10, 2 runs (48 to 66 atoms): 880 to 1,677 s each on 16 vCPUs (AMD EPYC).", "a crystal's single points in VASP, in r²SCAN+rVV10, r²SCAN, PBEsol and the LDA, with Bader's charges by critic2 (12 atoms): 180 s on 8 vCPUs (AMD EPYC).", "a crystal's one-shot HSE06 single point in VASP, after one in r²SCAN+rVV10, 3 runs (12 atoms): 143 to 197 s each on 8 vCPUs (AMD EPYC, Intel Xeon).", "a crystal's single points in VASP, in r²SCAN+rVV10, r²SCAN, PBEsol and the LDA, with Bader's charges by critic2, 2 runs (12 atoms): 179 to 240 s each on 16 vCPUs (AMD EPYC).", "a film's HSE06 single point in VASP, after one in r²SCAN+rVV10 (48 atoms): 4,817 s on 32 vCPUs (Intel Xeon).", "a crystal's HSE06 single point in VASP, after one in r²SCAN+rVV10 (12 atoms): 1,358 s on 32 vCPUs (AMD EPYC).", "a molecule's r²SCAN+rVV10 relaxation in VASP, and its single points in the other functionals (3 atoms): 457 s on 16 vCPUs (AMD EPYC)."]}